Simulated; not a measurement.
{"formula": "Cs3NpF6", "space_group": "C2/m", "property": "relaxed structure and formation energy", "method": {"name": "r²SCAN", "program": "dft", "known_error": "On compounds of Pa to Cm in our tests, with or without rVV10, it missed over 50 measured formation enthalpies by 0.07 to 0.08 eV per atom and 147 volumes by 2.2% on average."}, "notes": ["A learned potential took the relaxation's first steps, and DFT finished it. No distortion of lower symmetry was looked for, except any that an order of spins or orbitals brings, so the crystal may be unstable against one.", "The values with spin–orbit coupling rest on a further run, with no atom moved and the spins started along c. All the others leave it out. With Pa to Cm we haven't tested the coupling's effect on the formation energy against measurement, and it can differ much between functionals and between programs.", "The hull is built from a list of measured and predicted phases of these elements, in the same method. Most of those were relaxed by a learned potential and then loosely by DFT, which in a few left the potential's cell as it was.", "In our tests the cohesive energies of Th to Cm missed by up to 1 eV per atom.", "A label such as Cs1 counts that element's sites, in the structure's order.", "The formation energy is relative to bcc Cs, α-Np and F₂ molecules.", "A partly filled 5f shell has several states in r²SCAN, and a calculation can end in one that is up to 0.1 eV per atom above the lowest, with another gap and another ranking of the magnetic orders.", "The moments on neptunium are the spins alone, without the orbital moment, which opposes the spin and is usually as large or larger. The real moments on neptunium, and their order, may be quite different, or they may vanish.", "Neptunium has no stable isotope, so this crystal is radioactive.", "With spin–orbit coupling a gap in r²SCAN is usually too narrow, so it needn't be nearer the real one than the gap without.", "r²SCAN can choose the wrong magnetic order, or give one to a crystal that really has none."], "caution": "Some of these results are doubtful; see the notes after them.", "structure": {"cell": {"a": 12.188, "b": 7.003, "c": 7.183, "beta": 124.2}, "sites": [["Cs", "2a", 0, 0, 0], ["Cs", "4i", 0.2475, 0, 0.7274], ["Np", "2d", 0, 0.5, 0.5], ["F", "4i", 0.2873, 0, 0.1758], ["F", "8j", 0.0706, 0.2735, 0.355]], "relaxed_in": "r²SCAN", "before_relaxation": {"source": "a calculated one from the Alexandria database", "space_group": "C2/m", "cell": {"a": 12.19, "b": 7.084, "c": 7.245, "beta": 123.9}, "sites": [["Cs", "2a", 0, 0, 0], ["Cs", "4i", 0.2456, 0, 0.7277], ["Np", "2d", 0, 0.5, 0.5], ["F", "4i", 0.291, 0, 0.1784], ["F", "8j", 0.0667, 0.2729, 0.355]]}}, "values": {"formation_energy_eV_per_atom": -3.388, "energy_above_hull_meV_per_atom": 13, "cohesive_energy_eV_per_atom": 4.56, "band_gap_eV": 0.98, "gap_is_direct": false, "least_direct_gap_eV": 0.99, "density_g_per_cm3": 4.91, "volume_Å3_per_atom": 25.36, "magnetic_order": "ferromagnetic", "kind_of_order_is_decided_in_this_method": false, "net_moment_μB_per_formula_unit": 4.0, "formation_energy_with_spin_orbit_eV_per_atom": -3.362, "band_gap_with_spin_orbit_eV": 0.67, "dimensions_of_bonding": 3, "is_polar": false, "nearest_neighbours_Å": {"Np–F": 2.31, "Cs–F": 2.91}, "neighbours": {"Cs1": "6 F (4 at 2.91 and 2 at 2.98 Å) [CsF₆ octahedron, angles 82 to 98°]", "Cs2": "7 F (5 at 2.98 to 3.04 and 2 at 3.64 Å) [2 more F at 4.06 Å]", "Np": "6 F at 2.31 Å [NpF₆ octahedron, angles 87 to 93°]", "F1": "1 Np at 2.31 Å and 4 Cs (2 at 2.98 and 2 at 3.64 Å)", "F2": "1 Np at 2.31 Å and 3 Cs (1 at 2.91, 1 at 3.00 and 1 at 3.04 Å)"}, "lowest_mixture_of_other_formulas": [{"formula": "CsF", "space_group": "Fm-3m", "share_of_atoms": 0.6, "formation_energy_eV_per_atom": -2.856, "structure_is_from": "the Materials Project"}, {"formula": "NpF3", "space_group": "P6_3cm", "share_of_atoms": 0.4, "formation_energy_eV_per_atom": -4.219, "structure_is_by_analogy": true}], "energy_above_that_mixture_meV_per_atom": 13}, "notes_on_the_results": {"notes": ["Learned potentials relaxed some other structures of this formula and put them higher, and DFT didn't calculate them. The nearest is in space group I4/mmm, and is estimated to lie about 90 meV per atom higher.", "The relaxed crystal is itself among the listed phases, one from Alexandria.", "The magnetic order is undecided, since the lowest states are too close to rank with confidence. The spins lie 7.0 Å or more apart and hardly couple, so they would be paramagnetic at all but the lowest temperatures.", "The band gap is indirect, from the zone-boundary point k = (1, 0, 0) to Γ. Both edges of the gap belong to the majority spin. The least direct gap within one spin lies at Γ. r²SCAN puts the filled 5f levels of neptunium too high and the empty ones too low, so the real gap may be much wider than r²SCAN's, as it was by 1.5 to 2 eV in our tests of three dioxides. Here k is in the reciprocal axes of the conventional cell."]}, "run_times": {"relaxation_and_ground_state": ["The learned potential PET-OMat, first guess at the structure, which DFT may not use (10 atoms): 11 s on 4 vCPUs (AMD EPYC).", "r²SCAN single point, 7 runs (spin-polarised): from 34 s (10 atoms, 48 k-points, light settings) to 70 s (20 atoms, 24 k-points, light settings) on 4 vCPUs (Intel Xeon), summing to 6.3 min.", "r²SCAN single point, 6 runs (spin-polarised): from 26 s (20 atoms, 24 k-points, light settings) to 50 s (10 atoms, 162 k-points) on 16 vCPUs, summing to 3.5 min.", "r²SCAN relaxation (10 atoms, 4×4×4 k-mesh, spin-polarised, 6 steps): 39 s on 16 vCPUs (AMD EPYC).", "r²SCAN single point with band energies, 2 runs (10 atoms, 180 k-points, spin-polarised): 57 s (bands at 154 k-points) and 65 s (bands at 32 k-points) on 16 vCPUs (Intel Xeon).", "r²SCAN single point with band energies (10 atoms, 48 k-points, bands at 12 k-points, spin-polarised): 72 s on 4 vCPUs (Intel Xeon).", "r²SCAN+SOC single point with band energies, 2 runs (10 atoms, 48 k-points): 2.2 min (bands at 12 k-points) and 3.0 min (with a search for the band edges over many further k-points) on 16 vCPUs (AMD EPYC).", "Together these used 3.6 vCPU-hours."]}}